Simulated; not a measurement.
{"step": "CH3* → CH2* + H*", "face": "ZrSi₂(021)", "about": "Part of a network of reactions for the thermal atomic layer deposition of ZrSi2 on itself. The slab was cut from the crystal at rev-vdW-DF2's lattice (a = 3.698, b = 14.789, c = 3.674 Å), and is 8.9 Å thick, with its lowest 56% of atoms held and Si outermost. In rev-vdW-DF2 it had the lowest surface energy, by only 2.8%, of 36 endings of 9 low-index faces that aren't polar, each in its smallest cell, at chemical potentials midway between those of the film's equilibria with its two neighbouring solids. In rev-vdW-DF2's tests of this slab with Cl, CO and an adatom, a finer k-mesh than the energies' moved an energy of adsorption by up to 0.02 eV (1.3%), a wider cell (where the site was the same) by 0.03 eV (2.3%), and more held layers by 0.10 eV (7.1%), where the percentages are of those energies' mean size. By rev-vdW-DF2's static energies this ending would take up more Si even at the film's Si-poor limit, so a lone fragment here binds to a face that would probably be partly covered.", "method": "Plane-wave PAW DFT in our DFT code. rev-vdW-DF2 made the structures and vibrations, from starts that learned potentials proposed, and r²SCAN+rVV10, optB88-vdW and RPBE are single points on those structures. optB88-vdW is close kin to rev-vdW-DF2, so their agreement shows little, and RPBE has no dispersion, so it binds large fragments too weakly. A star marks what is adsorbed. Each fragment is alone in its cell on a clean face, where a film that grows is crowded and rough. Energies are electronic, with no zero-point energy unless they say so. The slab is Zr18Si36, with its lowest 30 atoms held, in a cell of 0.92 nm² by 25 Å, with a dipole correction. Its k-mesh is 2×2 shifted for structures and 3×3 for energies, which are extrapolated from a Gaussian smearing of 0.2 eV. Each energy had a search for lower electronic states. rev-vdW-DF2's also tested for a magnet, and the other methods have spin only where it found one. Wavenumbers are with the slab held still, so by the reduced mass the stretch of a bond to one of its atoms is too low, by up to about half where that atom is much the lighter. Reactants and products are each at their lowest found, and apart, from runs that aren't among those timed here. Atoms count as bonded within 1.22 times the sum of their covalent radii plus 0.1 Å, and hollows of different stacking aren't told apart.", "search": "The learned potential PET-MAD began 18 scans and 40 guesses with the bonds half made, and refined the lowest, which it also tried at 24 other places. Another learned potential climbed from 32 copies of the lowest tops. DFT tried 2 of the lowest paths, and a lower one may exist. Moves between sites and conformers are taken to be faster than the step. One calculator jumped between all these structures, which is the likely cause of any warning on its trajectory's energy.", "known_errors": ["Against 15 barriers of small molecules on Ru, Rh, Ir and NiAl, derived from measurements (three are those of functionals that match molecular beams, one of them RPBE), the mean absolute error was 0.41 eV (46% of the mean size) in rev-vdW-DF2, 0.50 (55%) in r²SCAN+rVV10, 0.35 (39%) in optB88-vdW and 0.16 (18%) in RPBE. On average rev-vdW-DF2 put the 7 from the gas 0.56 eV (77%) too low, the 5 splittings on the surface 0.29 eV (31%) too low and the 3 recombinations 0.28 eV (22%) too high. In rev-vdW-DF2, 29 differences between them of over 0.2 eV (0.87 on average) were 58% off, and 86% had the right sign. So rev-vdW-DF2 missed our pass mark (0.2 eV and 25%, with differences under 50% off and 85% right in sign). RPBE met it. Trends between faces are barely tested. No measured case had a halogen, a precursor or a large ligand, or was on Mo or a silicide.", "A random 162 steps were searched again on PET-MAD alone, about three times as hard and from another seed. In rev-vdW-DF2 its top was over 0.1 eV lower (about 14% of a typical barrier) in 24, and that much higher in 11. Only 10 of the lower ones were converged saddles that lead to the products, and those were at most 0.5 eV lower.", "As a test of the program alone, VASP made r²SCAN+rVV10 single points on the same structures for 1099 steps of smaller fragments without spin. Its barriers differed from our DFT code's by a mean 0.004 eV (0.6% of their mean size), and by at most 0.03."], "outcome": "The top is a saddle that was converged on DFT's forces, with a negative curvature along its mode. DFT relaxations from its two sides gave the structures before and after it. Those could stop at 0.05 eV/Å, so either may be a shelf and no true minimum.", "top_above_the_reactants_eV": {"rev-vdW-DF2": 1.05, "r²SCAN+rVV10": 1.15, "optB88-vdW": 1.08, "RPBE": 1.14, "range": "0.10 eV, 9% of their mean size (0.10 eV without RPBE)"}, "reaction_energy_eV": {"rev-vdW-DF2": 0.31, "r²SCAN+rVV10": 0.3, "optB88-vdW": 0.3, "RPBE": 0.39, "range": "0.09 eV, 28% of their mean size (0.01 eV without RPBE)", "signs": "agree"}, "rates": {"about": "By transition-state theory, at kT/h over the highest in free energy of the top and the two sides, with no tunnelling, diffusion or count of equivalent paths. Where two fragments meet, a constant is per site, and is to be multiplied by both coverages. The adsorbate's atoms vibrate harmonically on a rigid slab, with imaginary modes and those under 50 cm⁻¹ raised to that, which understates the entropy of what is loosely bound.", "°C": [200, 300, 400], "forward": {"rev-vdW-DF2_zero_point_change_to_the_top_eV": -0.16, "rev-vdW-DF2_prefactor_over_the_top_at_300_°C_per_s": "3.5e+12", "log10_rate_constant_per_s": {"rev-vdW-DF2": [3.0, 4.7, 5.9], "r²SCAN+rVV10": [2.0, 3.8, 5.2], "optB88-vdW": [2.7, 4.5, 5.7], "RPBE": [2.1, 4.0, 5.3], "range": [1.0, 0.9, 0.7], "range_without_RPBE": [1.0, 0.9, 0.7]}}, "backward": {"rev-vdW-DF2_zero_point_change_to_the_top_eV": -0.03, "rev-vdW-DF2_prefactor_over_the_top_at_300_°C_per_s": "7.1e+12", "log10_rate_constant_per_s": {"rev-vdW-DF2": [5.3, 6.6, 7.6], "r²SCAN+rVV10": [4.1, 5.7, 6.8], "optB88-vdW": [4.9, 6.3, 7.3], "RPBE": [5.3, 6.6, 7.6], "range": [1.2, 0.9, 0.8], "range_without_RPBE": [1.2, 0.9, 0.8]}}}, "in_rev-vdW-DF2": {"apart": {"CH3*": "C to 1 Si and 1 Zr; H to 1 Zr", "CH2*": "C to 1 Si and 1 Zr", "H*": "H to 1 Si and 1 Zr"}, "along_the_path": {"before": {"eV_against_the_top_on_the_structures_mesh": -1.06, "parting_C1–H2_Å": 1.13, "bonded": "C to 1 Si and 1 Zr; H to 1 Zr"}, "top": {"eV_against_the_top_on_the_structures_mesh": 0.0, "parting_C1–H2_Å": 1.79, "bonded": "C to 1 Si and 1 Zr; H to 1 Si and 1 Zr"}, "after": {"eV_against_the_top_on_the_structures_mesh": -0.3, "parting_C1–H2_Å": 2.78, "bonded": "C to 1 Si and 1 Zr; H to 1 Si and 2 Zr"}}, "at_the_top": {"bonds_to_the_slab_Å": {"C1–Si(s)": [1.88], "C1–Zr(s)": [2.43], "H2–Si(s)": [1.86], "H2–Zr(s)": [1.99]}, "own_bonds_Å": {"C1–H3": 1.1, "C1–H4": 1.1}, "bader_charge_e": -1.19, "bader_charges_e": {"C1": -1.01, "H2": -0.26, "H3": 0.04, "H4": 0.04}, "work_function_eV": {"clean": 4.95, "with_it": 4.72}, "d_band_centre_of_the_bonded_atoms_when_clean_eV": 1.31, "largest_move_of_a_slab_atom_Å": 0.08, "wavenumbers_cm-1": "892i 175 315 440 580 655 800 894 1308 1390 2968 3041", "structure_Å": "C1 0.00 0.00 0.86; H2 -0.89 1.53 0.57; H3 0.65 0.66 1.46; H4 -0.66 -0.60 1.51; Zr(s) -1.31 0.55 -1.10; Si(s) 0.97 -0.93 -0.45; Si(s) -1.79 3.07 0.05"}}, "run_times": ["a search for a fragment's poses with the learned potential PET-MAD (58 atoms): 128 s on 16 vCPUs (Intel Xeon).", "a search for a step's saddles with the learned potential PET-MAD (58 atoms): 557 s on 16 vCPUs (AMD EPYC).", "rev-vdW-DF2 search for a saddle and its ends in our DFT code, with the learned potential PET-MAD choosing the steps (58 atoms): 376 s on 16 vCPUs (AMD EPYC).", "rev-vdW-DF2 relaxation of a slab in our DFT code (54 atoms): 18 s on 16 vCPUs (AMD EPYC).", "rev-vdW-DF2 single point on a slab in our DFT code, with a search for lower electronic states, 3 runs (54 to 58 atoms): 11 to 152 s each on 16 vCPUs (AMD EPYC, Intel Xeon).", "r²SCAN+rVV10 single point on a slab in our DFT code, with a search for lower electronic states, 2 runs (54 to 58 atoms): 100 to 105 s each on 16 vCPUs (Intel Xeon).", "optB88-vdW single point on a slab in our DFT code, with a search for lower electronic states, 2 runs (54 to 58 atoms): 22 to 50 s each on 16 vCPUs (AMD EPYC, Intel Xeon).", "RPBE single point on a slab in our DFT code, with a search for lower electronic states, 2 runs (54 to 58 atoms): 16 to 18 s each on 16 vCPUs (AMD EPYC).", "searches for saddles and their ends with a learned potential, and not DFT (58 atoms): 25 s on one shared H100.", "rev-vdW-DF2 force constants of an adsorbate by finite differences in our DFT code (58 atoms): 192 s on 16 vCPUs (AMD EPYC)."]}